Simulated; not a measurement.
{"formula": "V3Mo2Al", "space_group": "P4/mmm", "property": "electric field gradients and quadrupole couplings", "method": {"name": "r²SCAN", "program": "dft", "known_error": "In our tests on 74 crystals, none a known magnet or with a U, 83 quadrupole couplings lay typically 10% from the measured ones, but small ones can be far off, and in four salts with nearly degenerate d orbitals Fe's Mössbauer splittings were mostly 1.6 to 3 times too large."}, "notes": ["The gradients are for atoms at rest. Vzz is the tensor's principal value of largest size. A coupling is the size of eQVzz/h, for the isotope's tabulated quadrupole moment Q (Stone, IAEA, INDC(NDS)-0833, 2021). A site's number counts its element's sites in the structure's order.", "The gradients are those of the magnetic state, whose order, uneven filling of the orbitals or slight distortion can give a site a gradient or an asymmetry that the structure's symmetry forbids. Where it makes a site's atoms differ, the largest is given. An NQR line leaves out the hyperfine field of that order, which would split it.", "The remaining notes are on the crystal's structure and ground state.", "r²SCAN can give a metal moments that are too large, or that the real one lacks, and can choose the wrong order."], "caution": "Some of these results are doubtful; see the notes after them.", "values": {"sites": {"V1": {"Vzz_1e21_V_per_m2": -0.66, "asymmetry": 0.0, "isotope": "51V", "quadrupole_coupling_size_MHz": 0.825, "highest_NQR_line_MHz": 0.177}, "V2": {"Vzz_1e21_V_per_m2": -0.62, "asymmetry": 0.0, "isotope": "51V", "quadrupole_coupling_size_MHz": 0.786, "highest_NQR_line_MHz": 0.168}, "Mo": {"Vzz_1e21_V_per_m2": -0.32, "asymmetry": 0.0, "isotope": "95Mo", "quadrupole_coupling_size_MHz": 0.172, "highest_NQR_line_MHz": 0.052}, "Al": {"Vzz_1e21_V_per_m2": -1.68, "asymmetry": 0.0, "Vzz_axis": "along c (towards a neighbouring Mo)", "isotope": "27Al", "quadrupole_coupling_size_MHz": 5.96, "highest_NQR_line_MHz": 1.79}}}, "structure": {"cell": {"a": 3.114, "c": 8.956}, "sites": [["V", "1a", 0, 0, 0], ["V", "2g", 0, 0, 0.3263], ["Mo", "2h", 0.5, 0.5, 0.1716], ["Al", "1d", 0.5, 0.5, 0.5]], "relaxed_in": "r²SCAN", "starting_structure": "a calculated one from the Alexandria database"}, "ground_state": {"method": "r²SCAN", "program": "dft", "energy_above_hull_meV_per_atom": 43, "magnetic_order": "antiferromagnetic"}, "notes_on_the_results": {"notes": ["By Löwdin's projections, Al's p orbital along the axis of Vzz holds 0.96 electrons, and the two across it 0.83 each on average. These counts move charge from anions to cations, so they compare only between sites with like neighbours, and to about 0.03 electron. In our tests an imbalance of under 0.2 electron followed the gradient poorly.", "At V1, V2 and Mo, a coarser mesh of k-points may change the gradient by up to a quarter, or by 0.04 × 10²¹ V/m² where it is small."]}, "run_times": {"this_property": ["r²SCAN single point with electric field gradients, 2 runs (6 atoms, spin-polarised): 35 s (2,000 k-points) and 90 s (4,732 k-points) on 16 vCPUs (AMD EPYC).", "r²SCAN single point (6 atoms, 968 k-points, spin-polarised): 70 s on 4 vCPUs (AMD EPYC).", "Together these used 38 vCPU-minutes."]}}